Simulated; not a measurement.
{"formula": "C14H28N2O12Zn", "space_group": "P-1", "property": "orbital make-up of the electronic states", "method": {"name": "r²SCAN+rVV10, with Löwdin's projections of the states", "program": "our DFT code", "known_error": "In our tests on 61 crystals, our DFT code and VASP agreed within 0.05 eV on a centre and 1 point on a share nine times in ten, but another choice of orbitals often changes a share by 10 to 60% of itself, and typically moves a centre by 0.1 eV, or by 0.3 for an early metal's d and 0.7 for a metal's p."}, "notes": ["Our DFT code projects the states on free atoms' orbitals, made orthogonal by Löwdin's method, and our own script averages over energy, so counts and shares are approximate.", "A shell's centre is the mean energy of the middle 80% of its filled states, over all its element's atoms, and its marks are the means around their 10% and 90% points. Its count includes its share of the bonds, so a formally empty shell has one too.", "What a shell has below the lowest energy that is counted, as in the 2s bands of N, O and F, is left out, so its count can be short.", "In our tests against measurement (in arXiv:1505.05245 and arXiv:2007.11150), r²SCAN put the d states of Zn and Cd 1.6 to 3.2 eV too high.", "Energies are from the valence-band top, and states are counted down to −12 eV, or −17 for Zn 3d. A shell may have gaps between its marks, so its centre is a mean and needn't be a level. Weight in a distant band can pull a mark far out, and the centre too.", "The shares of the highest filled and the lowest empty state are means over any states that are degenerate with them. Those within 0.3 eV can differ, since a flatter band nearby can outweigh that state.", "The rest of the states lies in shells that aren't named, such as most elements' outer s, or in no orbital, as between the atoms. Most metals' empty p shells aren't projected on, so their neighbours' counts and shares take in part of that weight.", "The remaining notes are on the crystal's structure and ground state.", "The gap in r²SCAN+rVV10 is typically 20 to 30% too narrow, by our tests."], "structure": {"cell": {"a": 6.859, "b": 7.723, "c": 9.69, "alpha": 79.41, "beta": 87.37, "gamma": 70.91}, "sites": [["N", "2i", 0.0409, 0.8051, 0.1882], ["H", "2i", 0.0652, -0.0183, 0.6981], ["H", "2i", 0.0945, 0.1822, 0.4771], ["H", "2i", 0.1145, 0.353, 0.3014], ["H", "2i", 0.1381, 0.5754, 0.0913], ["H", "2i", 0.2418, 0.1933, 0.0174], ["H", "2i", 0.2454, 0.0882, 0.1723], ["H", "2i", 0.3053, 0.7638, 0.8693], ["H", "2i", 0.3984, 0.816, 0.9984], ["H", "2i", 0.3597, 0.4049, 0.5877], ["H", "2i", 0.3742, 0.3827, 0.8411], ["H", "2i", 0.39, 0.6236, 0.3654], ["H", "2i", 0.4155, 0.9025, 0.4073], ["H", "2i", 0.4381, 0.1745, 0.812], ["H", "2i", 0.5069, 0.0552, 0.3343], ["Zn", "1a", 0, 0, 0], ["C", "2i", 0.0097, 0.5634, 0.4349], ["C", "2i", 0.022, 0.1308, 0.6926], ["C", "2i", 0.0391, 0.2453, 0.5684], ["C", "2i", 0.0756, 0.4981, 0.3096], ["C", "2i", 0.0893, 0.6224, 0.19], ["C", "2i", 0.3996, 0.6403, 0.6512], ["C", "2i", 0.4748, 0.476, 0.576], ["O", "2i", 0.1525, 0.1582, 0.0926], ["O", "2i", 0.2871, 0.8627, 0.9269], ["O", "2i", 0.3435, 0.6051, 0.7767], ["O", "2i", 0.3975, 0.7992, 0.5892], ["O", "2i", 0.3991, 0.2504, 0.8859], ["O", "2i", 0.4314, 0.9734, 0.3148]], "relaxed_in": "r²SCAN+rVV10", "starting_structure": "a measured one from the Crystallography Open Database"}, "values": {"filled_shells": {"N 2p": {"electrons_per_atom": 3.6, "centre_eV": -4.28, "lower_mark_eV": -9.6, "upper_mark_eV": -0.7}, "H 1s": {"electrons_per_atom": 0.5, "centre_eV": -5.99, "lower_mark_eV": -8.9, "upper_mark_eV": -2.8}, "Zn 3d": {"electrons_per_atom": 10.0, "centre_eV": -3.65, "lower_mark_eV": -5.0, "upper_mark_eV": -1.5}, "C 2p": {"electrons_per_atom": 2.7, "centre_eV": -4.85, "lower_mark_eV": -9.6, "upper_mark_eV": -1.1}, "O 2p": {"electrons_per_atom": 5.0, "centre_eV": -3.37, "lower_mark_eV": -7.4, "upper_mark_eV": -0.6}}, "shares_within_0.3_eV_of_the_valence_band_top_percent": {"O 2p": 66, "N 2p": 10, "C 2p": 10, "Zn 3d": 8, "H 1s": 2, "the rest": 5}, "shares_within_0.3_eV_of_the_conduction_band_bottom_percent": {"C 2p": 70, "N 2p": 26, "O 2p": 1, "the rest": 3}, "shares_of_the_highest_filled_state_percent": {"O 2p": 48, "N 2p": 19, "Zn 3d": 16, "C 2p": 9, "H 1s": 2, "the rest": 6}, "shares_of_the_lowest_empty_state_percent": {"C 2p": 69, "N 2p": 26, "O 2p": 1, "H 1s": 1, "the rest": 3}}, "ground_state": {"method": "r²SCAN+rVV10", "program": "our DFT code", "energy_above_hull_meV_per_atom": 96, "magnetic_order": "none"}, "notes_on_the_results": {"notes": ["The remaining notes are on the crystal's structure and ground state.", "Its volume ends 7% smaller than in the measured structure from which it began. The calculation leaves out thermal and zero-point expansion."]}, "run_times": {"this_property": ["Our DFT code, r²SCAN+rVV10 single point with density of states (57 atoms, 48 k-points, 432-point k-mesh for the density of states): 1.9 min on 16 vCPUs (AMD EPYC)."]}}